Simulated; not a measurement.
{"material": "amorphous SiO₂/largely crystalline HfO₂ with an oxide layer of Hg, at 3.6×10¹⁴ cations/cm²", "family": "thinner and thicker dipole layers between amorphous silica and largely crystalline hafnia", "design": {"dopant": "Hg", "codopant": null, "share": 50, "cations": 4}, "added_cations_1e14_per_cm2": {"Hg": 3.63}, "method": "Learned potentials made this structure. NEP89 quenched the two films, and PET-MAD relaxed them, and then, with every mass set to 25 u, melted the middle of the stack at 5000 K, held it at 3200 K for 4.5 ps, cooled it to 1400 K in 9 ps and then to 100 K, and relaxed it. r²SCAN at 500 eV (PAW, Γ point, dipole correction) then relaxed it for up to 12 steps, towards 0.12 eV/Å. Atoms tagged 0 stayed where the potentials put them, and those tagged 2 moved as one body. The undoped stacks' and crystalline oxides' values were calculated beforehand in the DFT code, with the same PAW files. A threshold shift is the vacuum step of a blank, which is the same stack with a layer of HfO₂, less this stack's. The blank's layer has as many cations as this one. What HSE06 adds to the blank is taken from a blank with eight. No cell was tested for whether bonds still join the silica to the hafnia.", "check_against_measurements": "At this dose the method failed its check. With La, Al and Y, mean shifts from the blank were 0.165 V off, where predicting no shift gives 0.166, though the three came out in the measured order. From the stack with no layer, which wasn't the check's zero, they were 0.05 V off. The measured values were interpolated or scaled from other doses, and the other elements and quantities are unchecked at this one. No measured shift was compared for Hg.", "limits": "There is no silicon channel, gate metal or fixed charge, and the layer was put at the interface by hand. The potentials have no explicit long-range electrostatics. PET-MAD's energies favour large dipoles more than r²SCAN's do, so it probably exaggerates differences between layers. The slab's free faces can set its gap. The melt's height is fixed by an assumed volume for each oxide, which the added thickness mostly repeats.", "note": "This is one small glass. Its step scatters from glass to glass by 0.6 to 1.2 V, depending on the layer, so only the mean of many is a prediction. A state's shares are as the DFT code divides it among the atoms, and another division would give other shares.", "zero_of_the_shifts": "The blank only adds HfO₂ to HfO₂, which should shift nothing, yet its vacuum step lies 0.21 ± 0.05 V from that of the stack with no layer, for an unknown cause. So the zero of these shifts is unsure by about that much, and those from the blank were mostly more negative than the measured ones.", "threshold_shift_of_all_cells_V": {"mean": -0.625, "standard_error": 0.087, "cells": 96, "mean_from_the_stack_with_no_layer": -0.365}, "r2SCAN": {"vacuum_step_hafnia_less_silica_eV": -0.812, "slab_gap_eV": 2.453, "highest_filled_state_shares": {"Si": 0.01, "O": 0.86, "Hf": 0.04, "Hg": 0.09}, "lowest_empty_state_shares": {"Si": 0.04, "O": 0.49, "Hf": 0.03, "Hg": 0.45}, "threshold_shift_V": -1.146, "largest_force_left_eV_per_angstrom": 0.103, "dopants": {"Hg": {"effective_coordination_number": 2.78, "oxygen_bond_angstrom": 2.14, "share_of_its_oxygens_on_Si": 0.45, "share_of_its_oxygens_on_Hf": 0.73}}, "Si_O_Si_bridges": 44, "oxygens_on_one_Si": 8, "O_O_bonds": 0}, "structure_from_the_learned_potentials": {"cell_angstrom": [10.5, 10.5, 28.0], "elements": "Si Si Si O Si O Si O O O O Si Si Si Si O O Si O Si Si O O Si O Si O O Si O O Si O Si O Si Si O Si Si Si O O O O O O O O Si O O O O Si O O O O O O O O O O O O O O O O O O Hf Hf O O O O O O O O O Hf O O O O O O O O Hf O O O Hf O Hf O O Hf O Hf Hf Hf O O O Hf O O Hf Hf O O Hf O O Hf Hf O O O Hf Hf O O Hf Hf O Hf O O O O Hf Hf O O Hf O O O O Hg Hg O O Hg Hg", "tags": "10111100011101110101110110100110100001000111000001010100100100000101011121111211211122212221211122121122112222222211222211212111121121211212122111111111", "positions_angstrom": [[3.017, 7.149, 11.442], [4.583, 10.281, 6.375], [5.713, 6.258, 11.262], [0.742, 0.325, 11.569], [9.751, 7.206, 15.076], [8.434, 3.996, 10.313], [7.96, 3.932, 8.761], [3.571, 0.845, 5.617], [2.392, 4.998, 7.879], [1.784, 3.821, 13.502], [5.943, 7.013, 9.866], [8.633, 6.608, 12.285], [2.43, 1.911, 6.134], [2.176, 2.837, 14.753], [4.667, 3.257, 10.736], [2.789, 0.429, 9.923], [4.439, 0.126, 7.978], [1.945, 4.413, 11.992], [9.932, 1.533, 7.634], [9.555, 3.89, 11.477], [9.641, 0.844, 11.554], [4.509, 7.002, 12.063], [4.771, 2.489, 9.156], [1.72, 9.892, 10.608], [5.436, 4.707, 10.869], [3.667, 1.329, 8.78], [3.161, 6.609, 9.921], [2.744, 3.464, 5.706], [8.448, 7.494, 6.932], [8.906, 7.383, 13.694], [0.954, 1.697, 14.903], [3.612, 7.319, 6.662], [2.096, 6.042, 12.201], [7.721, 10.218, 6.194], [0.664, 5.128, 6.014], [2.115, 6.365, 8.711], [6.062, 6.389, 8.401], [9.583, 2.382, 12.033], [2.249, 4.91, 6.254], [8.604, 1.15, 8.487], [9.87, 1.815, 6.03], [3.111, 3.685, 11.122], [0.616, 9.039, 9.742], [9.335, 7.337, 10.986], [9.361, 3.34, 5.692], [0.924, 1.578, 5.565], [7.606, 2.42, 8.302], [9.434, 7.773, 8.21], [8.337, 8.736, 5.892], [10.204, 7.679, 9.615], [4.711, 6.505, 7.541], [5.301, 2.271, 11.804], [7.852, 10.403, 7.806], [8.999, 10.411, 12.725], [9.651, 4.77, 6.436], [9.295, 4.494, 8.009], [0.672, 6.403, 9.408], [6.132, 10.405, 5.848], [3.072, 6.178, 5.606], [9.13, 5.051, 12.565], [4.128, 8.732, 6.076], [7.008, 7.414, 7.626], [8.808, 6.131, 6.102], [6.715, 4.896, 8.39], [2.352, 7.602, 7.672], [6.442, 4.98, 15.038], [8.712, 0.802, 5.45], [2.474, 8.705, 11.496], [2.51, 1.845, 7.761], [9.014, 0.786, 10.039], [7.043, 6.489, 12.133], [0.597, 4.189, 11.112], [8.674, 1.706, 22.476], [3.099, 6.907, 18.409], [8.213, 4.08, 15.188], [4.599, 0.065, 16.875], [4.129, 6.533, 16.77], [8.644, 3.456, 20.522], [2.034, 4.99, 18.546], [7.88, 2.612, 14.099], [0.989, 8.692, 22.55], [1.797, 10.381, 16.837], [7.302, 5.246, 18.423], [9.824, 5.183, 18.709], [4.798, 5.194, 21.006], [8.677, 8.698, 22.486], [8.641, 10.445, 20.53], [9.231, 7.655, 16.575], [5.918, 3.447, 20.71], [3.428, 1.698, 22.488], [8.647, 6.956, 20.52], [2.051, 1.794, 18.439], [0.674, 6.95, 20.72], [3.295, 3.43, 18.43], [4.66, 3.408, 16.953], [1.348, 6.88, 17.051], [3.43, 8.689, 22.476], [7.388, 6.947, 22.102], [9.824, 1.742, 18.813], [10.054, 5.202, 21.007], [7.191, 3.299, 16.777], [6.731, 7.071, 16.857], [7.382, 3.451, 22.102], [3.395, 6.927, 20.528], [8.172, 7.181, 18.361], [3.224, 10.341, 18.402], [10.054, 8.697, 21.019], [3.388, 10.451, 20.531], [3.389, 3.438, 20.522], [3.428, 5.185, 22.482], [10.054, 1.699, 21.014], [0.987, 1.7, 22.544], [0.984, 5.2, 22.54], [7.385, 10.449, 22.11], [8.399, 0.004, 18.374], [7.264, 8.906, 18.642], [0.666, 3.449, 20.724], [2.139, 10.445, 22.119], [6.238, 8.695, 22.534], [0.667, 10.447, 20.736], [8.425, 3.466, 18.435], [5.695, 5.299, 17.019], [6.233, 5.198, 22.531], [7.236, 0.385, 16.455], [8.674, 5.206, 22.473], [0.592, 5.044, 17.13], [5.816, 1.716, 17.256], [9.934, 5.583, 15.319], [9.811, 0.005, 16.864], [2.137, 6.941, 22.113], [0.561, 8.777, 17.229], [4.403, 8.637, 18.883], [4.797, 1.699, 21.012], [0.506, 8.278, 14.979], [6.235, 1.704, 22.535], [7.235, 1.692, 18.715], [9.785, 8.705, 18.849], [4.806, 8.693, 21.009], [0.59, 1.598, 17.08], [5.913, 10.448, 20.725], [1.981, 8.69, 18.666], [2.138, 3.445, 22.111], [5.92, 6.944, 20.711], [4.564, 5.176, 18.901], [9.724, 3.369, 16.757], [4.552, 1.665, 18.895], [5.638, 8.779, 16.675], [5.469, 3.206, 13.765], [3.635, 2.258, 14.637], [1.842, 3.516, 16.289], [8.021, 0.341, 14.538], [0.666, 10.222, 14.127]]}, "structure_after_r2SCAN": {"cell_angstrom": [10.5, 10.5, 28.0], "elements": "Si Si Si O Si O Si O O O O Si Si Si Si O O Si O Si Si O O Si O Si O O Si O O Si O Si O Si Si O Si Si Si O O O O O O O O Si O O O O Si O O O O O O O O O O O O O O O O O O Hf Hf O O O O O O O O O Hf O O O O O O O O Hf O O O Hf O Hf O O Hf O Hf Hf Hf O O O Hf O O Hf Hf O O Hf O O Hf Hf O O O Hf Hf O O Hf Hf O Hf O O O O Hf Hf O O Hf O O O O Hg Hg O O Hg Hg", "tags": "10111100011101110101110110100110100001000111000001010100100100000101011121111211211122212221211122121122112222222211222211212111121121211212122111111111", "positions_angstrom": [[3.031, 7.146, 11.435], [4.583, 10.281, 6.375], [5.713, 6.245, 11.249], [0.797, 0.323, 11.508], [9.966, 7.113, 14.836], [8.42, 3.97, 10.308], [7.96, 3.932, 8.761], [3.571, 0.845, 5.617], [2.392, 4.998, 7.879], [1.805, 3.805, 13.374], [5.927, 7.02, 9.86], [8.637, 6.543, 12.217], [2.43, 1.911, 6.134], [2.294, 2.723, 14.496], [4.659, 3.263, 10.699], [2.817, 0.414, 9.906], [4.439, 0.126, 7.978], [1.94, 4.433, 11.891], [9.932, 1.533, 7.634], [9.576, 3.843, 11.426], [9.694, 0.8, 11.485], [4.513, 6.973, 12.066], [4.771, 2.489, 9.156], [1.759, 9.87, 10.581], [5.451, 4.7, 10.847], [3.667, 1.329, 8.78], [3.166, 6.62, 9.909], [2.744, 3.464, 5.706], [8.448, 7.494, 6.932], [8.989, 7.355, 13.567], [1.063, 1.599, 14.623], [3.612, 7.319, 6.662], [2.076, 6.053, 12.159], [7.721, 10.218, 6.194], [0.664, 5.128, 6.014], [2.115, 6.365, 8.711], [6.062, 6.389, 8.401], [9.7, 2.34, 11.952], [2.249, 4.91, 6.254], [8.604, 1.15, 8.487], [9.87, 1.815, 6.03], [3.101, 3.731, 11.002], [0.647, 8.998, 9.741], [9.321, 7.249, 10.912], [9.361, 3.34, 5.692], [0.924, 1.578, 5.565], [7.606, 2.42, 8.302], [9.434, 7.773, 8.21], [8.337, 8.736, 5.892], [10.218, 7.655, 9.596], [4.711, 6.505, 7.541], [5.261, 2.254, 11.756], [7.852, 10.403, 7.806], [9.009, 10.288, 12.522], [9.651, 4.77, 6.436], [9.295, 4.494, 8.009], [0.67, 6.378, 9.378], [6.132, 10.405, 5.848], [3.072, 6.178, 5.606], [9.098, 4.966, 12.546], [4.128, 8.732, 6.076], [7.008, 7.414, 7.626], [8.808, 6.131, 6.102], [6.715, 4.896, 8.39], [2.352, 7.602, 7.672], [6.601, 4.86, 14.71], [8.712, 0.802, 5.45], [2.513, 8.706, 11.493], [2.51, 1.845, 7.761], [9.049, 0.766, 9.993], [7.05, 6.468, 12.101], [0.58, 4.239, 11.024], [8.877, 1.61, 22.14], [3.3, 6.809, 18.079], [8.412, 3.959, 14.868], [4.818, -0.019, 16.53], [4.332, 6.434, 16.443], [8.847, 3.361, 20.186], [2.237, 4.891, 18.236], [8.028, 2.456, 13.896], [1.192, 8.596, 22.214], [2.007, 10.28, 16.516], [7.5, 5.162, 18.124], [10.023, 5.082, 18.391], [5.001, 5.098, 20.67], [8.88, 8.603, 22.15], [8.844, 10.35, 20.194], [9.454, 7.563, 16.318], [6.121, 3.352, 20.374], [3.631, 1.603, 22.152], [8.85, 6.861, 20.185], [2.249, 1.674, 18.146], [0.877, 6.855, 20.385], [3.477, 3.322, 18.088], [4.838, 3.305, 16.602], [1.561, 6.782, 16.758], [3.632, 8.594, 22.14], [7.591, 6.852, 21.766], [10.018, 1.653, 18.489], [10.257, 5.107, 20.672], [7.362, 3.245, 16.491], [6.946, 6.958, 16.514], [7.585, 3.356, 21.766], [3.598, 6.832, 20.192], [8.36, 7.09, 18.059], [3.446, 10.244, 18.063], [10.257, 8.602, 20.683], [3.591, 10.355, 20.196], [3.592, 3.343, 20.186], [3.63, 5.09, 22.146], [10.258, 1.604, 20.678], [1.19, 1.605, 22.209], [1.188, 5.104, 22.204], [7.588, 10.354, 21.774], [8.584, -0.096, 18.066], [7.454, 8.809, 18.311], [0.869, 3.354, 20.388], [2.342, 10.35, 21.784], [6.442, 8.6, 22.198], [0.87, 10.352, 20.4], [8.617, 3.378, 18.115], [5.898, 5.2, 16.727], [6.436, 5.103, 22.196], [7.455, 0.309, 16.212], [8.878, 5.111, 22.137], [0.791, 4.947, 16.831], [6.022, 1.635, 16.952], [10.17, 5.503, 15.04], [10.016, -0.111, 16.561], [2.34, 6.846, 21.777], [0.775, 8.673, 16.957], [4.616, 8.538, 18.53], [5.0, 1.604, 20.676], [0.736, 8.15, 14.685], [6.438, 1.609, 22.199], [7.43, 1.609, 18.419], [9.982, 8.616, 18.545], [5.008, 8.598, 20.674], [0.773, 1.497, 16.809], [6.116, 10.353, 20.39], [2.19, 8.602, 18.37], [2.341, 3.35, 21.775], [6.123, 6.848, 20.376], [4.768, 5.07, 18.558], [9.907, 3.276, 16.432], [4.748, 1.571, 18.556], [5.828, 8.668, 16.31], [5.565, 3.278, 13.611], [3.724, 2.134, 14.274], [2.033, 3.373, 16.05], [8.168, 0.15, 14.33], [0.952, 10.1, 13.971]]}, "run_times": ["melt and quench of 2 cells with the learned potential PET-MAD, 64 runs (152 atoms): 1,968 to 5,319 s each on 4 vCPUs (AMD EPYC, Intel Xeon).", "r²SCAN relaxation, 122 runs (152 atoms): 125 to 1,780 s each on 16 vCPUs (AMD EPYC, Intel Xeon).", "HSE06 single point, 4 runs (152 atoms): 335 to 426 s each on 16 vCPUs (AMD EPYC)."]}